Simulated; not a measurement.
{"formula": "C9H12O8Zn", "space_group": "P-1", "property": "relaxed structure and formation energy", "method": {"name": "r²SCAN+rVV10", "program": "dft", "known_error": "On molecular and organic crystals with hydrogen in our tests, none with a Hubbard U, it put 14 formation energies 0.1 eV per atom below their measured enthalpies, and made volumes 5% too small, on average. Its competing phases and elements may have used one too. Put on one zero, their energies agreed within 0.13 meV per atom in nine of ten, but about one magnetic run in fifty ended in another state."}, "notes": ["The hull is built from a list of measured and predicted phases of these elements, in the same method. Most of those were relaxed by a learned potential and then loosely by DFT, which in a few left the potential's cell as it was.", "The formation energy leaves out zero-point energy, which matters with so much hydrogen.", "An organic compound can lie far above the hull and still keep, since its bonds change only over high barriers.", "The groups are judged by their atoms' distances, and leave out bonds to metals.", "A label such as H1 counts that element's sites, in the structure's order.", "The formation energy is relative to hcp Zn, H₂ molecules, graphite and O₂ molecules.", "Our list of phases has no other structure of this formula, so none was compared.", "The gap in r²SCAN+rVV10 is typically 20 to 30% too narrow, by our tests."], "values": {"formation_energy_eV_per_atom": -0.692, "energy_above_hull_meV_per_atom": 140, "cohesive_energy_eV_per_atom": 4.75, "band_gap_eV": 2.84, "gap_is_direct": false, "least_direct_gap_eV": 2.87, "density_g_per_cm3": 1.92, "volume_Å3_per_atom": 9.05, "magnetic_order": "none", "covalent_groups_of_non_metals_per_formula_unit": {"C9H6O5": 1, "H2O": 3}, "dimensions_of_bonding": 1, "is_polar": false, "nearest_neighbours_Å": {"H–O": 0.98, "H–C": 1.08, "C–O": 1.26, "C–C": 1.39, "Zn–O": 1.95}, "neighbours": {"Zn": "5 O at 1.95 to 2.25 Å [ZnO₅ trigonal bipyramid]", "H1, H3, H4, H6, H7 and H9": "1 C at 1.08 to 1.09 Å", "H2, H5 and H11": "1 O at 0.98 to 0.99 Å, facing 1 O at 1.70 to 1.74 Å (O–H···O 160 to 175°)", "H8, H10 and H12": "1 O at 0.98 to 0.99 Å, facing 1 O at 1.76 to 1.83 Å (O–H···O 156 to 166°)", "C1 and C4": "2 O at 1.26 to 1.27 Å (124 to 126° apart) and 1 C at 1.49 Å", "C2, C6 and C7": "1 H at 1.08 Å and 2 C at 1.39 to 1.40 Å (C–C–C 119 to 120°)", "C3 and C5": "3 C at 1.39 to 1.49 Å", "C8": "1 O at 1.36 Å and 2 C at 1.39 Å", "C9": "3 H at 1.09 Å and 1 O at 1.43 Å", "O1, O3 and O4": "1 C at 1.26 to 1.27 Å and 1 Zn at 1.95 to 1.98 Å (C–O–Zn 118 to 153°)", "O2 and O7": "2 H at 0.98 to 0.99 Å (106 to 107° apart) and 1 Zn at 2.05 to 2.25 Å", "O5": "1 C at 1.26 Å", "O6": "2 C at 1.36 and 1.43 Å (118° apart)", "O8": "2 H at 0.98 and 0.99 Å (108° apart)"}, "shortest_distances_of_other_pairs_Å": {"Zn–Zn": 3.73}, "lowest_mixture_of_other_formulas": [{"formula": "H2O", "space_group": "R-3", "share_of_atoms": 0.55, "formation_energy_eV_per_atom": -1.067, "structure_is_from": "the Materials Project"}, {"formula": "C", "share_of_atoms": 0.283}, {"formula": "Zn7(CO3)2(OH)10", "space_group": "C2/c", "share_of_atoms": 0.117, "formation_energy_eV_per_atom": -1.403, "structure_is_from": "the Materials Project"}, {"formula": "ZnCO3", "space_group": "R-3c", "share_of_atoms": 0.05, "formation_energy_eV_per_atom": -1.623, "structure_is_from": "the Materials Project"}], "energy_above_that_mixture_meV_per_atom": 140}, "structure": {"cell": {"a": 7.483, "b": 8.412, "c": 9.613, "alpha": 112.22, "beta": 91.31, "gamma": 102.51}, "sites": [["Zn", "2i", 0.0944, 0.3952, 0.1149], ["H", "2i", 0.1284, 0.3673, 0.5445], ["H", "2i", 0.1784, 0.9045, 0.0086], ["H", "2i", 0.1715, 0.6925, 0.6141], ["H", "2i", 0.2321, 0.0051, 0.7324], ["H", "2i", 0.2625, 0.7446, 0.917], ["H", "2i", 0.3121, 0.9121, 0.2681], ["H", "2i", 0.3578, 0.5959, 0.5421], ["H", "2i", 0.3737, 0.6605, 0.2797], ["H", "2i", 0.404, 0.8128, 0.6884], ["H", "2i", 0.4507, 0.5116, 0.1579], ["H", "2i", 0.4327, 0.237, 0.0735], ["H", "2i", 0.454, 0.6739, 0.0272], ["C", "2i", 0.12, 0.306, 0.7981], ["C", "2i", 0.1752, 0.2504, 0.5321], ["C", "2i", 0.1802, 0.1984, 0.6525], ["C", "2i", 0.2214, 0.2056, 0.2651], ["C", "2i", 0.2259, 0.1485, 0.3942], ["C", "2i", 0.2334, 0.0439, 0.637], ["C", "2i", 0.2762, -0.0069, 0.3764], ["C", "2i", 0.278, 0.9399, 0.4973], ["C", "2i", 0.3132, 0.7185, 0.587], ["O", "2i", 0.0222, 0.4081, 0.7931], ["O", "2i", 0.1506, 0.7895, 0.9222], ["O", "2i", 0.1754, 0.35, 0.2911], ["O", "2i", 0.1704, 0.2846, 0.9149], ["O", "2i", 0.2648, 0.1129, 0.1397], ["O", "2i", 0.3244, 0.7839, 0.4692], ["O", "2i", 0.3692, 0.5929, 0.1711], ["O", "2i", 0.4568, 0.6736, 0.9253]], "relaxed_in": "r²SCAN+rVV10", "before_relaxation": {"source": "a measured one from the Crystallography Open Database", "space_group": "P-1", "cell": {"a": 7.708, "b": 8.505, "c": 9.689, "alpha": 112.2, "beta": 90.77, "gamma": 102.26}, "sites": [["Zn", "2i", 0.0901, 0.3908, 0.1156], ["H", "2i", 0.1293, 0.3555, 0.5463], ["H", "2i", 0.158, 0.89, 0.011], ["H", "2i", 0.1905, 0.7157, 0.6165], ["H", "2i", 0.2383, 0.0193, 0.7221], ["H", "2i", 0.254, 0.755, 0.932], ["H", "2i", 0.3038, 0.9321, 0.287], ["H", "2i", 0.3421, 0.6138, 0.5498], ["H", "2i", 0.366, 0.657, 0.2712], ["H", "2i", 0.3961, 0.8089, 0.6741], ["H", "2i", 0.433, 0.515, 0.164], ["H", "2i", 0.443, 0.236, 0.067], ["H", "2i", 0.462, 0.672, 0.02], ["C", "2i", 0.1187, 0.3112, 0.8017], ["C", "2i", 0.1687, 0.2532, 0.5351], ["C", "2i", 0.1769, 0.2039, 0.6554], ["C", "2i", 0.2094, 0.206, 0.2671], ["C", "2i", 0.2184, 0.1525, 0.3972], ["C", "2i", 0.2316, 0.0523, 0.6392], ["C", "2i", 0.2709, 0.0016, 0.3808], ["C", "2i", 0.2759, 0.9506, 0.5015], ["C", "2i", 0.3122, 0.7281, 0.5871], ["O", "2i", 0.0239, 0.4124, 0.7993], ["O", "2i", 0.1511, 0.7892, 0.9323], ["O", "2i", 0.1564, 0.344, 0.2913], ["O", "2i", 0.1681, 0.2884, 0.9156], ["O", "2i", 0.2558, 0.1166, 0.1444], ["O", "2i", 0.3237, 0.7951, 0.4714], ["O", "2i", 0.3586, 0.5864, 0.1745], ["O", "2i", 0.4608, 0.6821, 0.9306]]}}, "measured": ["Measured at 173 K: a = 7.708 Å, b = 8.505 Å, c = 9.689 Å, α = 112.20°, β = 90.77° and γ = 102.26° (McCormick et al., Dalton transactions, 2015; COD 7036767). The relaxed volume is 5.0% smaller. In the measured cell, the relaxed fractional coordinates put every atom but H within 0.15 Å of its measured place, and every H within 0.22 Å. A measured place of H is often rough, above all where it was found with X-rays, which hardly see H and put it too near the atom that it is bonded to."], "notes_on_the_results": {"notes": ["DFT reaches this structure both by itself and after a learned potential has taken the relaxation's first steps. No distortion of lower symmetry was looked for, except any that an order of spins or orbitals brings, so the crystal may be unstable against one.", "The strongest bonds, judged by their lengths, form chains and separate H₂O groups, and the shortest contact between those is H–O at 1.70 Å. That joins two of one kind of part, and not parts of different kinds. Between atoms other than H it is O–O at 2.67 Å.", "No moments survive from a start with parallel spins.", "The band gap is indirect, from the zone-boundary point k = (0.5, −0.5, 0.5) to the zone-boundary point k = (0.5, 0, −0.5). The least direct gap lies at the zone-boundary point k = (0.5, 0, −0.5). Here k is in the reciprocal axes of the conventional cell."]}, "run_times": {"relaxation_and_ground_state": ["The learned potential PET-MAD, first guess at the structure, which DFT may not use (60 atoms): 68 s on 4 vCPUs (AMD EPYC).", "r²SCAN+rVV10 single point, 2 runs (60 atoms, 18 k-points, spin-polarised): 14 to 17 s each on 16 vCPUs (AMD EPYC).", "r²SCAN+rVV10 relaxation, 4 runs (60 atoms): from 25 s (12 k-points, 11 steps) to 46 s (18 k-points, 15 steps) on 16 vCPUs (AMD EPYC), summing to 2.1 min.", "r²SCAN+rVV10 single point with band energies, 3 runs (60 atoms, 18 k-points): from 17 s (bands at 45 k-points) to 29 s (bands at 108 k-points) on 16 vCPUs (AMD EPYC), summing to 63 s.", "Together these used 63 vCPU-minutes."]}}